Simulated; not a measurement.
{"formula": "HgCdSeS", "space_group": "R3m", "property": "point defect", "of": {"defect": "Se vacancy"}, "method": {"name": "r²SCAN+rVV10 supercell at one k-point, searched from several starting structures in PBEsol, corrected for its size, and set against HSE06's band edges", "program": "VASP 6.6.1, with our DFT code for the band edges and the permittivity, and pydefect 0.10.1 for the correction", "known_error": "Seven anion vacancies' levels were 0.6 eV from measured ones on average; formation energies were 0.5 eV off for Schottky and Frenkel pairs, nearly all in halides, and a like calculation of neutral oxygen vacancies was 0.8 eV off."}, "notes": ["Charges from +2 to 0 were calculated, in a supercell of 48 atoms whose images lie 11.2 Å apart. There, at one mean-value k-point, away from Γ, VASP relaxed seven defect structures with PBEsol, and then, with r²SCAN+rVV10, the best at each charge that the defect held. A relaxation stops, often at its first step in the second functional, once it is predicted to gain under 4 meV more in the first or 8 meV in the second, and that gain is counted. One that runs out of steps may have up to 50 meV left. The size correction (after Kumagai and Oba) uses a static permittivity of 13.1 to 15.6 by axis, from our DFT code's perturbation theory with r²SCAN. That functional gives this crystal a direct gap of only 0.21 eV, so the permittivity is a rough one, from a coarse k-mesh that avoids the points of high symmetry.", "Only the nearest neighbours are listed, so longer bonds may be left out.", "The remaining notes are on the crystal's structure and ground state.", "The ground state's two gaps alone don't show whether spin–orbit coupling has inverted the bands."], "caution": "Some of these results are doubtful; see the notes after them.", "structure": {"cell": {"a": 4.239, "c": 20.782}, "sites": [["Hg", "3a", 0, 0, 0], ["Cd", "3a", 0, 0, 0.4917], ["Se", "3a", 0, 0, 0.6192], ["S", "3a", 0, 0, 0.1227]], "relaxed_in": "r²SCAN+rVV10", "starting_structure": "a calculated one from the Alexandria database"}, "values": {"host_band_gap_eV": 0.69, "stable_charges": [2, 0], "further_charges_may_be_stable": true, "transition_levels": [{"charges": "+2/0", "above_valence_band_eV": 0.38, "below_conduction_band_eV": 0.31}], "formation_energy_with_fermi_level_at_valence_band_top_eV": {"+2": 0.23, "0": 0.99}, "formation_energy_with_fermi_level_in_mid_gap_eV": 0.92, "growth_for_these_energies": {"favours_the_defect": "most", "chemical_potentials_from_elements_at_0_K_eV": {"Se": -0.51}, "in_equilibrium_with": ["the phases into which the crystal would decompose, in its place", "elemental Hg", "solid HgSe from the Materials Project"]}, "opposite_growth": {"chemical_potentials_from_elements_at_0_K_eV": {"Se": 0.0}, "in_equilibrium_with": ["the phases into which the crystal would decompose, in its place", "elemental Se"], "adds_to_formation_energy_eV": 0.51}}, "ground_state": {"method": "r²SCAN+rVV10", "program": "our DFT code", "energy_above_hull_meV_per_atom": 37, "magnetic_order": "none"}, "notes_on_the_results": {"notes": ["Aligned by the mean electrostatic potential, HSE06's valence-band top lies 0.26 eV below r²SCAN+rVV10's, and its conduction-band bottom 0.28 eV above r²SCAN+rVV10's, whose gap is 0.16 eV with the supercell's settings. These values leave out spin–orbit coupling, which narrows the ground state's gap by 0.08 eV. Unless it is said below, a deep level stays put while those edges move, so its depth changes by that edge's shift.", "The level (+2/0) takes more than one electron at once (negative U), and there the charge +1 lies 0.29 eV higher by a hydrogen-like estimate.", "At a charge of +2, its 3 nearest Hg (at first 2.64 Å away) move about 0.55 Å outwards, and its nearest Cd (at first 2.65 Å away) moves about 0.65 Å outwards. At a charge of 0, one Hg atom nearby moves 1.0 Å towards the site, and then has 1 Hg at 2.67 Å, 1 S at 2.76 Å and 2 Se at 2.77 to 2.84 Å, while 2 other Hg atoms move 0.5 to 0.8 Å.", "These energies put the crystal 37 meV per atom above its competing phases of other formulas, so it is taken as level with them, which narrows the chemical potentials' range or fixes them.", "No run was made at a negative charge, since the search stops where PBEsol shows no level of the defect's own for more electrons, so such a state isn't ruled out.", "The remaining notes are on the crystal's structure and ground state.", "In r²SCAN+rVV10, a gap as narrow as this crystal's is often half the real one, or less."]}, "run_times": {"this_property": ["Our DFT code, r²SCAN single point, 2 runs (4 atoms): 6 s (108 k-points) and 12 s (392 k-points) on 4 vCPUs (AMD EPYC).", "Our DFT code, r²SCAN single point with band energies, 4 runs (4 atoms, 242 k-points): from 7 s (bands at 12 k-points) to 20 s (bands at 150 k-points) on 4 vCPUs (AMD EPYC), summing to 45 s.", "Our DFT code, HSE06 single point with band energies, 2 runs (4 atoms, 196 k-points): 29 s (bands at 1 k-point) and 58 s (bands at 3 k-points) on 16 vCPUs (AMD EPYC).", "Our DFT code, r²SCAN single point with band energies (4 atoms, 196 k-points, bands at 4 k-points): 8 s on 4 vCPUs (Intel Xeon Platinum 8488C).", "Our DFT code, r²SCAN DFPT permittivity and Born charges with their ground state (4 atoms, 108 k-points): 4.6 min on 4 vCPUs (Intel Xeon Platinum 8259CL).", "Our DFT code, r²SCAN DFPT Γ-point phonons with their ground state (4 atoms, 108 k-points): 3.9 min on 4 vCPUs (Intel Xeon 6975P-C).", "pydefect, finite-size charge corrections, 6 runs: 2 to 4 s each on 4 vCPUs, summing to 18 s.", "Its runs, timed or not, include those on the perfect crystal, and any on an element, but not those behind its hull of competing phases."]}}